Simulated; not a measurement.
{"formula": "SrZnF4", "space_group": "Cmc2_1", "property": "phonon spectrum", "method": {"name": "harmonic phonons by finite displacements in r²SCAN", "program": "Our DFT code for the forces and phonopy 4.13 for the interpolation, with our own scripts for the force constants and sums", "known_error": "In our tests of r²SCAN, 11 of 136 crystals with a measured structure had an imaginary mode, and in 7 crystals whose lowest mode was at 20i to 73i cm⁻¹, VASP's lay within 9 cm⁻¹ of it."}, "notes": ["The force constants are from frozen waves at 6 distinct wavevectors, on a superlattice that is at least 8 Å across.", "The LO–TO splitting is from Born charges and ε∞ found by perturbation theory in our DFT code with r²SCAN.", "The optical frequencies at Γ are without the shift of the longitudinal modes.", "The zone's boundary is listed only where a wave doubles the cell.", "The dispersion's lines are in the reciprocal axes of the conventional cell, and run from Γ up to the wave that doubles the primitive cell. A point with * is interpolated, which is least sure for the lowest branches, and can make a real mode imaginary. At ζ = 0 the longitudinal modes have their shift for that direction. On a superlattice under 10 Å across, a low mode with * can be off by half or more, as one was in our test of HfVGe.", "A negative frequency is an imaginary one.", "Wavevectors q are in the reciprocal axes of the conventional cell. After ≡ comes the shortest equivalent one.", "The remaining notes are on the crystal's structure and ground state.", "The gap of a halide in r²SCAN is typically 25 to 35% too narrow, by our tests."], "caution": "Some of these results are doubtful; see the notes after them.", "values": {"has_imaginary_modes": true, "most_imaginary_frequency_cm-1": -29, "most_imaginary_at": "q = (1/2, 1/2, 1/2)", "highest_frequency_cm-1": 519, "optical_frequencies_at_gamma_cm-1": [65, 88, 91, 97, 110, 110, 135, 153, 159, 163, 167, 173, 184, 192, 196, 209, 213, 227, 234, 255, 257, 265, 273, 275, 313, 318, 344, 409, 421, 437, 440, 445, 482], "highest_longitudinal_frequency_at_gamma_cm-1": 506, "frequencies_at_zone_boundary_cm-1": {"q = (1/2, 1/2, 1/2)": [-29, -29, 84, 84, 107, 107, 116, 116, 132, 132, 161, 161, 176, 176, 196, 196, 215, 215, 236, 236, 252, 252, 265, 265, 278, 278, 305, 305, 337, 337, 369, 369, 405, 405, 507, 507], "q = (1/2, 1/2, 0)": [17, 53, 64, 90, 92, 116, 124, 127, 127, 143, 153, 163, 163, 176, 196, 204, 211, 213, 227, 239, 241, 248, 252, 271, 279, 283, 285, 302, 336, 339, 370, 370, 403, 435, 489, 519], "q = (1, 0, 0) ≡ (0, 1, 0)": [46, 50, 57, 60, 89, 95, 105, 114, 124, 131, 134, 156, 166, 169, 181, 185, 197, 208, 212, 227, 227, 235, 240, 257, 273, 275, 302, 305, 344, 358, 424, 428, 440, 446, 450, 501], "q = (0, 0, 1/2)": [57, 57, 77, 77, 84, 84, 100, 100, 105, 105, 148, 148, 171, 171, 176, 176, 205, 205, 222, 222, 229, 229, 268, 268, 275, 275, 323, 323, 348, 348, 418, 418, 443, 443, 472, 472], "q = (1, 0, 1/2) ≡ (0, 1, 1/2)": [62, 62, 74, 74, 83, 83, 104, 104, 109, 109, 158, 158, 167, 167, 177, 177, 205, 205, 221, 221, 222, 222, 274, 274, 278, 278, 309, 309, 365, 365, 400, 400, 443, 443, 477, 477]}, "dispersion_cm-1": {"(ζ, 0, 0)": {"ζ = 0": [0, 0, 0, 65, 88, 91, 97, 110, 117, 135, 153, 159, 163, 167, 173, 189, 192, 196, 209, 213, 234, 255, 257, 265, 273, 275, 313, 318, 340, 344, 409, 421, 437, 440, 482, 506], "ζ = 1/2*": [21, 53, 64, 88, 92, 118, 119, 126, 134, 145, 146, 163, 167, 175, 196, 201, 208, 224, 228, 233, 240, 243, 261, 268, 281, 282, 285, 297, 339, 343, 364, 372, 403, 436, 489, 519], "ζ = 1": [46, 50, 57, 60, 89, 95, 105, 114, 124, 131, 134, 156, 166, 169, 181, 185, 197, 208, 212, 227, 227, 235, 240, 257, 273, 275, 302, 305, 344, 358, 424, 428, 440, 446, 450, 501]}, "(0, ζ, 0)": {"ζ = 0": [0, 0, 0, 85, 88, 91, 110, 110, 125, 135, 153, 160, 163, 167, 180, 184, 196, 200, 209, 213, 227, 245, 257, 265, 273, 275, 275, 313, 322, 398, 421, 433, 437, 440, 445, 500], "ζ = 1/2*": [26, 28, 48, 76, 79, 95, 109, 118, 120, 134, 144, 154, 167, 174, 177, 185, 197, 205, 212, 213, 227, 243, 250, 261, 273, 275, 286, 314, 326, 381, 422, 430, 440, 445, 445, 500], "ζ = 1": [46, 50, 57, 60, 89, 95, 105, 114, 124, 131, 134, 156, 166, 169, 181, 185, 197, 208, 212, 227, 227, 235, 240, 257, 273, 275, 302, 305, 344, 358, 424, 428, 440, 446, 450, 501]}, "(0, 0, ζ)": {"ζ = 0": [0, 0, 0, 65, 91, 91, 97, 110, 115, 135, 153, 159, 167, 173, 184, 184, 192, 202, 213, 213, 227, 234, 255, 263, 273, 275, 308, 318, 344, 364, 409, 427, 440, 445, 475, 482], "ζ = 1/4*": [32, 46, 59, 72, 81, 92, 92, 107, 108, 123, 146, 161, 170, 171, 178, 182, 198, 199, 216, 226, 227, 233, 260, 266, 274, 275, 315, 319, 345, 358, 412, 424, 441, 445, 473, 478], "ζ = 1/2": [57, 57, 77, 77, 84, 84, 100, 100, 105, 105, 148, 148, 171, 171, 176, 176, 205, 205, 222, 222, 229, 229, 268, 268, 275, 275, 323, 323, 348, 348, 418, 418, 443, 443, 472, 472]}}, "density_of_states": {"bin_width_cm-1": 40, "percent_of_modes": [2, 8, 11, 11, 14, 11, 11, 9, 5, 4, 7, 1, 5], "percent_imaginary": 0.6}, "mean_frequency_cm-1": null, "zero_point_energy_meV_per_atom": null, "vibrational_entropy_J_per_K_mol_atoms": null, "isochoric_heat_capacity_J_per_K_mol_atoms": null}, "structure": {"cell": {"a": 4.013, "b": 14.542, "c": 5.621}, "sites": [["Sr", "4a", 0, 0.1598, 0], ["Zn", "4a", 0, 0.415, 0.0525], ["F", "4a", 0, 0.0856, 0.5807], ["F", "4a", 0, 0.2966, 0.2541], ["F", "4a", 0, 0.3338, 0.7694], ["F", "4a", 0, 0.4624, 0.4048]], "relaxed_in": "r²SCAN", "starting_structure": "a calculated one from the Alexandria database"}, "ground_state": {"method": "r²SCAN", "program": "our DFT code", "energy_above_hull_meV_per_atom": 15, "magnetic_order": "none"}, "notes_on_the_results": {"notes": ["There are imaginary modes at 1 of the 6 wavevectors that were calculated. The lowest calculated mode is 29i cm⁻¹ at q = (1/2, 1/2, 1/2). It has 60% of its kinetic energy on F and 39% on Sr. F moves furthest. So the crystal would distort at 0 K, unless zero-point motion prevents it. Heat can make such a structure stable, which harmonic phonons can't show.", "The sums over the modes don't count as values, since they need every mode to be real. With every imaginary mode, which is 0.6% of all, taken as a real one of the same size, the sums over the zone give a mean frequency of 230 cm⁻¹, a zero-point energy of 42.8 meV per atom, and at 298 K an entropy of 28.2 and a heat capacity of 22.1 J/(K·mol of atoms)."]}, "run_times": {"this_property": ["Our DFT code, r²SCAN single point, 25 runs (12 atoms, 80 k-points): 12 to 22 s each on 4 vCPUs (AMD EPYC), summing to 7.2 min.", "Our DFT code, r²SCAN single point, 72 runs (24 atoms, 40 k-points): 9 to 15 s each on 16 vCPUs (AMD EPYC), summing to 12 min.", "Our DFT code, r²SCAN DFPT permittivity and Born charges with their ground state (12 atoms, 60 k-points, further k-points of its own for the field's response): 11 s on 16 vCPUs (AMD EPYC).", "phonopy, phonon spectrum and thermal properties from given force constants (12 atoms): 4 s on 4 vCPUs (AMD EPYC).", "phonopy, phonon density of states from given force constants (12 atoms): 3 s on 4 vCPUs (AMD EPYC).", "phonopy, phonon dispersion from given force constants (12 atoms): 2 s on 4 vCPUs (AMD EPYC).", "Together these used 3.8 vCPU-hours."]}}